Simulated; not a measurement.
{"formula": "C20H18N4NiO6", "space_group": "P-1", "property": "refractive index and optical absorption", "method": {"name": "r²SCAN+rVV10 by independent particles, moved to HSE06's gap, without excitons, local fields, phonons or spin–orbit coupling", "program": "dft", "known_error": "We have no test on magnets, and in our tests on 54 other crystals with direct gaps over 1.2 eV, it missed the refractive index measured below the gap by 3% on average."}, "notes": ["In a magnet one shift for all transitions is crude, and those within an ion's own shell, which colour many such crystals, are missing. Local fields would lower the index and the absorption most for light polarised perpendicular to its chains.", "The onsets share the error of HSE06's gap. In our tests on 44 magnetic insulators of 3d metals, HSE06 missed the measured gap, mostly an edge of absorption, by 0.7 eV on average, and was usually too wide.", "Coordinates of k are in the reciprocal axes of the conventional cell.", "The remaining notes are on the crystal's structure and ground state.", "Without a U, the gap in r²SCAN+rVV10 of a compound with moments on an open d shell can be several times too narrow.", "r²SCAN+rVV10 can choose the wrong magnetic order, or give one to a crystal that really has none."], "caution": "The crystal's structure or ground state is in some doubt; see the notes after the results.", "structure": {"cell": {"a": 6.454, "b": 6.964, "c": 10.195, "alpha": 79.79, "beta": 81.82, "gamma": 74.73}, "sites": [["N", "2i", 0.2203, 0.7392, 0.0565], ["N", "2i", 0.3482, 0.7001, 0.1565], ["H", "2i", 0.0439, 0.4713, 0.3733], ["H", "2i", 0.0166, 0.7972, 0.4398], ["H", "2i", 0.1158, 0.9043, 0.7611], ["H", "2i", 0.1156, 0.5553, 0.9555], ["H", "2i", 0.224, 0.3845, 0.7889], ["H", "2i", 0.3024, 0.9781, 0.8006], ["H", "2i", 0.3528, 0.9139, 0.4151], ["H", "2i", 0.3883, 0.822, 0.1841], ["H", "2i", 0.3833, 0.2225, 0.4174], ["Ni", "1a", 0, 0, 0], ["C", "2i", 0.1001, 0.5842, 0.6165], ["C", "2i", 0.1341, 0.7346, 0.5121], ["C", "2i", 0.2063, 0.5624, 0.034], ["C", "2i", 0.2511, 0.5028, 0.7083], ["C", "2i", 0.3187, 0.1924, 0.1205], ["C", "2i", 0.3197, 0.4046, 0.1216], ["C", "2i", 0.322, 0.8019, 0.4989], ["C", "2i", 0.4135, 0.5009, 0.1991], ["C", "2i", 0.436, 0.5759, 0.6985], ["C", "2i", 0.4713, 0.7242, 0.5921], ["O", "2i", 0.1428, 0.0091, 0.8021], ["O", "2i", 0.1944, 0.1699, 0.042], ["O", "2i", 0.4318, 0.0509, 0.1956]], "relaxed_in": "r²SCAN+rVV10", "starting_structure": "a measured one from the Crystallography Open Database"}, "values": {"refractive_index_at_long_wavelengths": 1.8, "electronic_permittivity": 3.25, "refractive_index_at_589_nm": 1.85, "refractive_index_at_589_nm_by_polarisation": {"at 47° from c": 1.6, "at 20° from b": 1.88, "at 43° from c": 2.03}, "birefringence_at_long_wavelengths": 0.39, "birefringence_at_589_nm": 0.433, "abbe_number": 26, "onset_of_direct_absorption_at_1_per_μm_eV": 4.57, "onset_above_band_gap_eV": 0.19, "onset_of_direct_absorption_at_10_per_μm_eV": 4.94, "direct_absorption_at_589_nm_per_μm": 0, "efficiency_of_an_ideal_solar_cell_0.5_μm_thick_by_direct_absorption_percent": 0.0}, "ground_state": {"method": "r²SCAN+rVV10", "program": "dft", "energy_above_hull_meV_per_atom": 189, "magnetic_order": "ferromagnetic", "kind_of_order_is_decided_in_this_method": false}, "notes_on_the_results": {"notes": ["Every transition is moved up by 1.24 eV, which makes the least direct gap 4.43 eV, as in HSE06. The band gap in HSE06 is 4.38 eV, and without phonons nothing is absorbed between the two.", "The transition across r²SCAN+rVV10's least direct gap, at the zone-boundary point k = (0.5, 0.5, 0), is forbidden or nearly so: its Kane energy 2|p|²/m is under 0.01 eV. The first transition at that point whose mean Kane energy is 1 eV or more lies 0.86 eV higher.", "Some polarisation reaches 1 per μm at 4.49 eV, and at 5.13 eV all of them do, a spread of 0.64 eV. The first polarisation lies at 38° from c and the last at 51° from c, 89° apart.", "Up to 11 eV, the mean ε₂, smoothed, has peaks of 3.8 at 5.4 eV, 4.3 at 6.3 eV and 3.0 at 7.5 eV.", "The remaining notes are on the crystal's structure and ground state.", "Its volume ends 5% smaller than in the measured structure from which it began. The calculation leaves out thermal and zero-point expansion.", "The magnetic order is undecided, since the lowest states are too close to rank with confidence."]}, "run_times": {"this_property": ["HSE06 single point with band energies (49 atoms, 18 k-points, bands at 6 k-points, spin-polarised): 70 s on 16 vCPUs (AMD EPYC).", "r²SCAN+rVV10 single point with independent-particle optics, 2 runs (49 atoms, 112 k-points, spin-polarised): 2.2 min (1 k-point for the optics, 72 empty bands) and 30 min (116 empty bands) on 16 vCPUs (AMD EPYC).", "Together these used 9.0 vCPU-hours."]}}